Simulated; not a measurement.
{"reaction": "[Ru(H₂O)₆]³⁺ + HS⁻ ⇌ [Ru(HS)(H₂O)₅]²⁺ + H₂O", "what": "Binding of HS⁻, to give Ru(III) with 1 × sulfide, at a net charge of +2", "ligand": {"name": "sulfide", "as_a_neutral_molecule": "H₂S", "SMILES_without_its_movable_protons,_and_with_its_donors_numbered": "[S-2:1]"}, "about": "An equilibrium in water at 25 °C and infinite dilution, of the sort that decides what wet etches, cleans and polishes dissolve and keep in solution. A complex here has one central atom, and is given in its lowest form found, with whatever number of bound waters that has. Ions and ligands are crossed to fill series, so many of these species would really precipitate, polymerise or react further, or form too slowly to be seen, and none of that is considered.", "series": ["Binding of HS⁻, to give M(III) with 1 × sulfide, at a net charge of +2", "Binding of L, with a charge of −1, to give Ru(III) with 1 × L, at a net charge of +2", "Binding of HS⁻, to give Ru(III) with n × sulfide, at a net charge of +3 − n"], "method": {"solvent": "There are two models of the water, both inside a continuum. The fuller one gives each solute 12 explicit outer waters, beyond any that are bound to its centre. The other has no outer waters. The continuum has no hydrogen bonds, and hydrates small or highly charged ions too weakly, so without outer waters a reaction that neutralises charge is often too favourable by many powers of ten.", "structures": "The learned potential OrbMol-v2, with a cheap continuum and corrections from DFT, searched the number of bound waters, the donors, the protons' places, the shape and the conformation. The lowest forms were then relaxed in B3LYP-D4 by PySCF, in C-PCM water with SMD's radii, with def2-SVP on H to F, def2-TZVP on heavier atoms (less the main groups' f functions), and diffuse functions on N, chalcogens and halogens. They were ranked by their free energy in ωB97M-V, the main method, less 8 kJ/mol for each bound water, which is our estimate of its gain from outer waters. The lowest was given outer waters, as were any close second and any likely form with one or two more bound waters, which may last only among outer ones. The lowest of those was then taken, by that method and the potential's vibrations, or by DFT's own where those were in doubt. It's used in every method. The model with no outer waters uses the form from which that cluster was begun, which needn't be its own lowest. Except under its clusters, a species is described below as it is with no outer waters.", "outer_waters": "The learned potential searched about 250 arrangements of the outer waters on that form, and B3LYP-D4 relaxed the whole of the likeliest cluster in which the solute keeps its protons and ligands. Its vibrations are from one-sided differences of DFT's forces, less the potential's estimate of their anharmonic error. A solute X has the chemical potential of X(H₂O)₁₂, less that of (H₂O)₁₂ at a twelfth of the liquid's concentration. One minimum so stands for the liquid's many arrangements. Bound waters may come off as it relaxes, which leaves more than 12 outer ones, and those further ones are subtracted at water's own chemical potential. The solute's conformation isn't searched again among the waters, so it may keep an inner hydrogen bond that they would really open. A free ligand, or an ion with only water's ligands, usually has the mean of two or three independent searches. Any CCSD(T) value with outer waters is ωB97M-V's, plus what CCSD(T) changes in the reaction without them, in which each proton is for this counted as H₃O⁺ less H₂O. There is none if a species has another form among the waters.", "free_energies": "All methods share the terms for nuclear motion: a rigid rotor with B3LYP-D4's unscaled harmonic vibrations, from differences of its forces, with Grimme's free-rotor entropy for modes under about 100 cm⁻¹. Small imaginary wavenumbers, which waters' nearly free turns often give, count as real. The terms include the spin's multiplicity and the symmetry number, which for a complex and its clusters is that of its donors on the nearest ideal polyhedron, halved if it's chiral and its ligand isn't. A linear complex has the whole molecule's, if that is larger. Other forms, conformers and orbital degeneracy aren't counted. Solutes are at 1 mol/L, and water is the pure liquid.", "energies": "Final energies are single points by PySCF, in the def2-TZVPD basis with density fitting, in SMD's continuum of water at 25 °C, with SMD18's radii for Br and I and at least 2 Å for each metal. Elements past Kr have def2's scalar-relativistic core potentials, and there is no other relativity, no spin–orbit coupling and no counterpoise correction. The second continuum is C-PCM, with 1.2 times the van der Waals radii (1.32 Å for H, and at least 2.4 Å for metals) and no surface tensions. The values in a vacuum are on the same structures. There most ions with two or more negative charges don't bind their last electrons, which only the basis holds in. Open shells are unrestricted. Several fillings of the centre's open shell were tried where its levels lie close. ", "water": "With outer waters, a water molecule's chemical potential is the step from (H₂O)₁₂ to (H₂O)₁₃, by the means of about 16 searches of each. Without them, it's that of one molecule in the continuum, at 55.34 mol/L.", "properties": "Charges, spins and Wiberg's bond orders are of ωB97M-V's orbitals in SMD, in intrinsic atomic orbitals that are built on the free atoms' Hartree–Fock orbitals. The frontier levels are that calculation's too, where the lowest empty one is often a diffuse state, and the dipole is about the centre of mass.", "tests": "Of 464 species that were searched again with twice the starts, 13 came out over 14 kJ/mol lower with outer waters, which is 2.5 powers of ten in a constant, and 13 as much higher. The largest fall was 25 kJ/mol. Of 925 searches of outer waters on ions that had several, 1 ended over 25 kJ/mol above their middle one, or the lower of two. Such a stray is left out, but wouldn't be noticed in a complex with a ligand, which nearly always has only one. In 189 reactions with no outer waters, ωB97M-V/def2-QZVPPD was 2.9 kJ/mol from the main method on average (4.2% of their free energies' mean size). In 189 reactions with no outer waters, ωB97M-V by Psi4 was 0.9 kJ/mol from the main method on average (1.3% of their free energies' mean size).", "runs": "The runs below include those on rival forms, whose warnings needn't apply to the forms that are used."}, "results": [{"model": "with 12 outer waters", "equation": "[Ru(H₂O)₆]³⁺ + HS⁻ ⇌ [Ru(HS)(H₂O)₅]²⁺ + H₂O", "known_error": "Against 553 binding constants that were measured, or follow from measured constants, ωB97M-V's values with 12 outer waters were 2.5 powers of ten off on average (50% of their mean size), with a mean error of +1.8. The other methods' average misses were: PBE0-D3(BJ) 3.3, r²SCAN-D4 2.9, CCSD(T) 2.5 (on 131). Between like-charged cases that differ only in the ion or the ligand, the 2741 changes were off by 67% of their measured mean size, and 92% of the 1754 of a power of ten or more had the right sign. Within one oxidation state, the 2708 changes were off by 67% of their measured mean size, and 92% of the 1736 of a power of ten or more had the right sign. The check of ωB97M-V, whose marks were 2 powers of ten, 50% and 85%, was missed. For the 270 with a ligand that we class, like this one, as binding by one donor, the mean error was +0.3, with a standard deviation of 1.9. For the 51 with this case's charges, the mean error was +0.3, with a standard deviation of 2.1. For the 2 with this ligand, the mean error was −2.1. Too few have this ion to give an error for those.", "scatter": "Independent searches of one solute's outer waters scatter by about 6 kJ/mol, which here is a standard deviation of about 1.3 in the value.", "log₁₀ K of binding": {"ωB97M-V": 11.4, "PBE0-D3(BJ)": 11.5, "r²SCAN-D4": 12.1}, "agreement": "The 3 methods agree in sign, and span 0.7, or 6% of ωB97M-V's value. They share the structures and the model of the water, whose errors aren't in that spread."}, {"model": "with no outer waters", "equation": "[Ru(H₂O)₆]³⁺ + HS⁻ ⇌ [Ru(HS)(H₂O)₅]²⁺ + H₂O", "known_error": "Against 553 binding constants that were measured, or follow from measured constants, ωB97M-V's values with no outer waters were 9.3 powers of ten off on average (185% of their mean size), with a mean error of +9.3. The other methods' average misses were: PBE0-D3(BJ) 10.0, r²SCAN-D4 10.1, LC-ωPBE-D3(BJ) 10.4, CCSD(T) 9.1 (on 188). Between like-charged cases that differ only in the ion or the ligand, the 2741 changes were off by 121% of their measured mean size, and 93% of the 1754 of a power of ten or more had the right sign. Within one oxidation state, the 2708 changes were off by 120% of their measured mean size, and 93% of the 1736 of a power of ten or more had the right sign. The check of ωB97M-V, whose marks were 2 powers of ten, 50% and 85%, was missed. For the 270 with a ligand that we class, like this one, as binding by one donor, the mean error was +6.9, with a standard deviation of 5.1. For the 51 with this case's charges, the mean error was +10.5, with a standard deviation of 5.4. For the 2 with this ligand, the mean error was +5.8. Too few have this ion to give an error for those.", "log₁₀ K of binding": {"ωB97M-V": 26.6, "PBE0-D3(BJ)": 29.7, "r²SCAN-D4": 30.4, "LC-ωPBE-D3(BJ)": 27.5}, "agreement": "The 4 methods agree in sign, and span 3.8, or 14% of ωB97M-V's value. They share the structures and the model of the water, whose errors aren't in that spread.", "in_another_continuum": {"ωB97M-V in C-PCM": 30.7}}], "free_energy's_parts_kJ_per_mol": {"ωB97M-V energy in a vacuum": -1392.1, "ωB97M-V SMD solvation": 1245.1, "B3LYP-D4 nuclear motion, with spin and symmetry": -4.9, "total with no outer waters": -151.9, "ωB97M-V change to the model with outer waters": 87.0, "total with 12 outer waters": -64.9}, "species": [{"species": "[Ru(H₂O)₆]³⁺", "spin": "doublet", "spins_tried": ["doublet"], "ωB97M-V_⟨S²⟩": 0.752, "coordination_number": 6, "shape": "octahedral", "bonds_to_the_centre": [{"donor": "H₂O", "B3LYP-D4_lengths_Å": [2.025, 2.026, 2.033, 2.034, 2.084, 2.084], "ωB97M-V_bond_orders": [0.41, 0.41, 0.41, 0.41, 0.35, 0.35]}], "ωB97M-V_charges_e": {"Ru": 1.47, "H₂O, on average": 0.26}, "ωB97M-V_spin_on_the_centre": 0.92, "most_positive_proton": {"on": "O", "ωB97M-V_charge_e": 0.459, "B3LYP-D4_bond_length_Å": 0.975}, "ωB97M-V_levels_eV": {"highest filled": -10.667, "lowest empty": -1.834}, "ωB97M-V_dipole_D": 0.03, "ωB97M-V_SMD_solvation_energy_kJ_per_mol": -1990.6, "B3LYP-D4_zero_point_energy_kJ_per_mol": 409.2, "symmetry_number": 24, "searched": {"relaxations by the learned potential": 396, "constitutions ranked by DFT": 6, "forms that DFT began to relax": 10}, "its_clusters_with_outer_waters": [{"hydrogen_bonds_given_to_the_outer_waters": 12, "hydrogen_bonds_taken_from_them": 2, "ωB97M-V_charge_on_them_e": 0.99, "B3LYP-D4_bonds_to_the_centre_Å": {"H₂O": [2.018, 2.02, 2.039, 2.05, 2.105, 2.11]}, "ωB97M-V_chemical_potential_less_that_with_no_outer_waters_kJ_per_mol": -108.7}, {"hydrogen_bonds_given_to_the_outer_waters": 12, "hydrogen_bonds_taken_from_them": 2, "ωB97M-V_charge_on_them_e": 0.98, "B3LYP-D4_bonds_to_the_centre_Å": {"H₂O": [2.026, 2.027, 2.041, 2.057, 2.096, 2.103]}, "ωB97M-V_chemical_potential_less_that_with_no_outer_waters_kJ_per_mol": -104.3}, {"hydrogen_bonds_given_to_the_outer_waters": 12, "hydrogen_bonds_taken_from_them": 2, "ωB97M-V_charge_on_them_e": 1.02, "B3LYP-D4_bonds_to_the_centre_Å": {"H₂O": [2.021, 2.027, 2.031, 2.058, 2.094, 2.121]}, "ωB97M-V_chemical_potential_less_that_with_no_outer_waters_kJ_per_mol": -104.6}]}, {"species": "HS⁻", "spin": "singlet", "most_positive_proton": {"on": "S", "ωB97M-V_charge_e": 0.054, "B3LYP-D4_bond_length_Å": 1.35}, "ωB97M-V_most_negative_donor's_charge_e": -1.05, "ωB97M-V_levels_eV": {"highest filled": -7.471, "lowest empty": 1.565}, "ωB97M-V_dipole_D": 0.61, "ωB97M-V_SMD_solvation_energy_kJ_per_mol": -258.4, "B3LYP-D4_zero_point_energy_kJ_per_mol": 15.7, "symmetry_number": 1, "searched": {"relaxations by the learned potential": 88, "constitutions ranked by DFT": 1, "forms that DFT began to relax": 1}, "its_clusters_with_outer_waters": [{"hydrogen_bonds_given_to_the_outer_waters": 0, "hydrogen_bonds_taken_from_them": 3, "ωB97M-V_charge_on_them_e": -0.3, "ωB97M-V_chemical_potential_less_that_with_no_outer_waters_kJ_per_mol": -22.0}, {"hydrogen_bonds_given_to_the_outer_waters": 0, "hydrogen_bonds_taken_from_them": 4, "ωB97M-V_charge_on_them_e": -0.29, "ωB97M-V_chemical_potential_less_that_with_no_outer_waters_kJ_per_mol": -28.2}, {"hydrogen_bonds_given_to_the_outer_waters": 0, "hydrogen_bonds_taken_from_them": 4, "ωB97M-V_charge_on_them_e": -0.34, "ωB97M-V_chemical_potential_less_that_with_no_outer_waters_kJ_per_mol": -20.1}]}, {"species": "[Ru(HS)(H₂O)₅]²⁺", "spin": "doublet", "spins_tried": ["doublet"], "ωB97M-V_⟨S²⟩": 0.754, "coordination_number": 6, "shape": "octahedral", "opposite_each_other": ["HS and H₂O", "H₂O and H₂O", "H₂O and H₂O"], "bonds_to_the_centre": [{"donor": "HS", "B3LYP-D4_lengths_Å": [2.251], "ωB97M-V_bond_orders": [1.05]}, {"donor": "H₂O", "B3LYP-D4_lengths_Å": [2.072, 2.082, 2.102, 2.112, 2.174], "ωB97M-V_bond_orders": [0.36, 0.35, 0.33, 0.32, 0.22]}], "ωB97M-V_charges_e": {"Ru": 1.16, "HS": -0.21, "H₂O, on average": 0.21}, "ωB97M-V_spin_on_the_centre": 0.78, "most_positive_proton": {"on": "O", "ωB97M-V_charge_e": 0.45, "B3LYP-D4_bond_length_Å": 0.974}, "ωB97M-V_levels_eV": {"highest filled": -9.108, "lowest empty": -1.415}, "ωB97M-V_dipole_D": 9.02, "ωB97M-V_SMD_solvation_energy_kJ_per_mol": -973.0, "B3LYP-D4_zero_point_energy_kJ_per_mol": 362.6, "symmetry_number": 4, "searched": {"relaxations by the learned potential": 396, "constitutions ranked by DFT": 9, "forms that DFT began to relax": 11}, "B3LYP-D4_harmonic_wavenumbers_cm⁻¹": "81 105 135 154 160 162 170 174 182 185 196 200 223 229 248 330 373 412 419 425 427 482 551 575 614 635 678 754 763 798 817 842 1590 1596 1598 1620 1622 2595 3704 3710 3715 3718 3727 3778 3782 3784 3786 3804", "B3LYP-D4_atoms_Å": "Ru 0.000 0.000 0.000; S -0.665 1.824 -1.139; O -1.192 -1.281 -1.128; O 1.279 1.030 1.263; O -1.520 0.146 1.445; O 0.689 -1.767 1.063; O 1.549 -0.289 -1.406; H -1.593 2.347 -0.300; H -1.735 -1.895 -0.602; H -0.713 -1.827 -1.777; H 0.868 1.618 1.921; H 1.991 1.544 0.841; H -1.445 0.895 2.062; H -2.431 0.175 1.105; H 0.038 -2.161 1.669; H 1.012 -2.496 0.506; H 1.942 -1.178 -1.355; H 2.298 0.327 -1.314", "its_clusters_with_outer_waters": [{"hydrogen_bonds_given_to_the_outer_waters": 10, "hydrogen_bonds_taken_from_them": 2, "ωB97M-V_charge_on_them_e": 0.65, "B3LYP-D4_bonds_to_the_centre_Å": {"HS": [2.265], "H₂O": [2.052, 2.076, 2.112, 2.123, 2.178]}, "ωB97M-V_chemical_potential_less_that_with_no_outer_waters_kJ_per_mol": -51.3}], "the_first_cluster's_B3LYP-D4_atoms_Å": "Ru 0.000 0.000 0.000; S -0.941 1.451 -1.463; O -1.005 -1.617 -0.829; O 1.049 1.461 0.987; O -1.554 0.211 1.414; O 0.998 -1.366 1.371; O 1.609 -0.306 -1.350; H -2.041 1.861 -0.787; H -1.953 -1.638 -0.516; H -0.617 -2.525 -0.737; H 0.490 2.145 1.430; H 1.802 1.852 0.478; H -1.596 1.120 1.803; H -2.430 -0.075 1.046; H 0.355 -1.856 1.945; H 1.567 -2.012 0.881; H 2.024 -1.184 -1.167; H 2.312 0.372 -1.185; O 0.584 1.526 4.550; H 1.272 0.966 4.118; H 0.092 0.920 5.125; O -0.849 2.554 2.505; H -0.399 2.254 3.340; H -1.230 3.426 2.684; O 3.232 1.688 -0.491; H 3.674 2.401 -0.975; H 3.852 1.395 0.230; O -1.079 -2.096 2.911; H -0.934 -2.052 3.869; H -1.357 -1.193 2.642; O 0.026 -4.123 -0.748; H -0.231 -4.663 0.018; H -0.235 -4.642 -1.526; O 4.625 0.837 1.650; H 5.190 0.063 1.501; H 3.912 0.520 2.255; O 2.525 -0.027 3.270; H 1.995 -0.520 2.600; H 2.848 -0.703 3.886; O -5.630 -0.910 -1.357; H -5.417 -1.013 -2.298; H -6.025 -0.026 -1.294; O -3.412 -1.262 0.229; H -3.581 -2.018 0.849; H -4.217 -1.136 -0.325; O 2.371 -2.769 -0.456; H 3.216 -3.243 -0.427; H 1.672 -3.430 -0.666; O -3.447 -3.318 1.995; H -2.624 -2.997 2.422; H -4.144 -3.260 2.687; O -5.506 -3.192 3.867; H -5.329 -3.688 4.682; H -5.705 -2.292 4.171"}], "run_times": ["a search by a learned potential (OrbMol-v2, with a cheap continuum), with single points by B3LYP-D4 in C-PCM water in PySCF, 6 runs (2 to 19 atoms): 18 to 205 s each on 8 vCPUs (AMD EPYC).", "relaxation of the likeliest forms by B3LYP-D4 in C-PCM water, in PySCF, 4 runs (18 to 19 atoms): 482 to 1,184 s each on 8 vCPUs (AMD EPYC).", "a search by a learned potential (OrbMol-v2, with a cheap continuum), with single points and forces by B3LYP-D4 in C-PCM water in PySCF, 2 runs (18 to 19 atoms): 160 to 181 s each on 8 vCPUs (Intel Xeon).", "relaxation of the likeliest forms by B3LYP-D4 in C-PCM water, in PySCF, 2 runs (2 to 3 atoms): 17 to 21 s each on 4 vCPUs (AMD EPYC).", "vibrations by B3LYP-D4 in C-PCM water, in PySCF, 2 runs (2 to 3 atoms): 5 to 6 s each on 4 vCPUs (AMD EPYC, Intel Xeon).", "def2-TZVPD single points in PySCF, in four functionals in SMD water, and in ωB97M-V also in C-PCM and a vacuum, 7 runs (2 to 19 atoms): 10 to 671 s each on 4 vCPUs (AMD EPYC, Intel Xeon).", "vibrations by B3LYP-D4 in C-PCM water, in PySCF, 2 runs (18 to 19 atoms): 388 to 459 s each on 16 vCPUs (AMD EPYC).", "a search of outer waters by a learned potential (OrbMol-v2, with a cheap continuum), 7 runs (38 to 55 atoms): 483 to 1,204 s each on 32 vCPUs (AMD EPYC).", "relaxation with outer waters by B3LYP-D4 in C-PCM water, in PySCF, 7 runs (38 to 55 atoms): 238 to 1,447 s each on 16 vCPUs (AMD EPYC, Intel Xeon).", "vibrations with outer waters by B3LYP-D4 in C-PCM water, in PySCF, 15 runs (38 to 55 atoms): 529 to 2,378 s each on 32 vCPUs (AMD EPYC, Intel Xeon).", "def2-TZVPD single points in PySCF, in three functionals in SMD water, 4 runs (54 to 55 atoms): 1,145 to 2,246 s each on 16 vCPUs (AMD EPYC).", "def2-TZVPD single points in PySCF, in three functionals in SMD water, 3 runs (38 atoms): 449 to 852 s each on 8 vCPUs (AMD EPYC)."]}